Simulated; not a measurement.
{"formula": "CdZnO2", "space_group": "P2_1", "property": "effective masses", "method": {"name": "r²SCAN without spin–orbit coupling or phonons, as the bare bands' conductivity masses, averaged over each edge's carriers at 300 K", "program": "The DFT code and BoltzTraP2 26.3.1"}, "notes": ["A carrier's mass is the harmonic mean over directions.", "The distance to the next band is the least at one k-point, among the states within 0.1 eV of the edge.", "Coordinates of k are in the reciprocal axes of the conventional cell.", "The remaining notes are on the crystal's structure and ground state.", "The gap of an oxide of Zn, Cd, In or tetravalent Sn in r²SCAN is often half the real one."], "caution": "Some of these results are doubtful; see the notes after them.", "structure": {"cell": {"a": 3.071, "b": 5.364, "c": 6.122, "beta": 96.92}, "sites": [["Cd", "2a", 0.0382, 0, 0.1223], ["Zn", "2a", 0.3167, 0.9695, 0.5982], ["O", "2a", 0.2306, 0.3342, 0.5809], ["O", "2a", 0.459, 0.8204, 0.8863]], "relaxed_in": "r²SCAN", "starting_structure": "a calculated one from the Alexandria database"}, "values": {"electron_mass_mₑ": 0.13, "electron_masses_by_direction_mₑ": {"at 3° from c": 0.11, "along b": 0.12, "at 3° from the normal to the bc plane": 0.15}, "electron_density_of_states_mass_mₑ": 0.12, "effective_density_of_conduction_states_at_300_K_per_cm3": 1e+18, "conduction_bottom_at": "Γ", "distance_to_the_next_conduction_band_eV": 4.63, "hole_mass_mₑ": 1.7, "hole_masses_by_direction_mₑ": {"along a": 0.72, "along b": 2.8, "normal to the ab plane": 29}, "hole_density_of_states_mass_mₑ": 4.0, "effective_density_of_valence_states_at_300_K_per_cm3": 2e+20, "valence_top_at": "zone-boundary point k = (0, 0, 0.5)", "distance_to_the_next_valence_band_eV": 0.04}, "ground_state": {"method": "r²SCAN", "program": "dft", "energy_above_hull_meV_per_atom": 94, "magnetic_order": "none"}, "notes_on_the_results": {"notes": ["HSE06 puts the valence top at Γ, so the holes' masses may differ from these.", "The gap of these bands, 0.48 eV, is well under HSE06's with spin–orbit coupling, 1.39, so a light band's mass is probably too light.", "The remaining notes are on the crystal's structure and ground state.", "Another structure of this formula, one from Alexandria in space group Pna2_1, lies 53 meV per atom below the crystal."], "on_the_method": {"known_error": "These bands' gap is far from HSE06's, which our tests don't cover, and a light band's mass can then be off by a factor of two or more."}}, "run_times": {"this_property": ["r²SCAN single point with band energies (8 atoms, 224 k-points, bands at 153 k-points): 16 s on 4 vCPUs (AMD EPYC).", "r²SCAN single point with band energies, 4 runs (8 atoms, 224 k-points): from 6 s (bands at 262 k-points) to 16 s (bands at 320 k-points) on 16 vCPUs, summing to 38 s.", "BoltzTraP2, band interpolation and Boltzmann transport (8 atoms, 5 bands, 676 irreducible k-points): 13 s on 4 vCPUs (AMD EPYC).", "Together these used 12 vCPU-minutes."]}}